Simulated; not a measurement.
{"formula": "Sc3Pd12Al", "space_group": "P4/mmm", "property": "optical response and colour of a metal", "method": {"name": "r²SCAN", "program": "dft", "known_error": "In our tests on 21 metals, its reflectance near 633 nm missed the measured one by 4 percentage points in the median, but by 19 to 28 in copper, TiN and AuAl₂, and in an earlier test by 38 in VN."}, "notes": ["The spectrum is that of independent particles, without local fields or spin–orbit coupling. The free electrons' damping isn't calculated, but taken as 0.1 eV. The transitions between bands are smeared by 0.1 eV, and their lifetimes, which would smooth peaks and dips, are left out.", "A reflectance is a flat surface's at normal incidence, and the colour is that of its mirror reflection in daylight. They and ε are means over polarisations. The film is free-standing and has that mean ε, and the sunlight is AM1.5G. The sphere is far smaller than the wavelength, and a value for a range is a mean over photon energy.", "The lowest plasmon is taken as the first energy at which ε₁ rises through zero with an ε₂ under 2, or under 5 if that zero is sharp. The strongest peak of energy loss can lie far higher. Over 8 eV ε₁ often grazes zero, so the plasmon can be many eV wide, and another zero could have counted. Its energy hasn't been tested against measurement."], "values": {"unscreened_plasma_energy_of_free_electrons_eV": 3.98, "least_unscreened_plasma_energy_over_polarisations_eV": 3.41, "polarisation_of_plasmon_and_onset": "across c", "lowest_plasmon_eV": 9.08, "interband_onset_eV": null, "reflectance_percent": {"450 nm": 69, "550 nm": 59, "633 nm": 53, "650 nm": 52}, "permittivity_at_633_nm": {"ε1": 17, "ε2": 26}, "interband_ε2": {"0.5 eV": 67, "0.75 eV": 22, "1 eV": 13, "1.25 eV": 12, "1.5 eV": 16, "2 eV": 27, "3 eV": 13, "5 eV": 7.0}, "colour_CIELAB": {"L*": 81, "a*": -2, "b*": -8, "C*": 8}, "sunlight_absorbed_by_an_opaque_piece_percent": 44, "daylight_through_a_10_nm_film_percent": 12, "width_of_hyperbolic_range_eV": 0.0, "absorption_of_a_small_sphere_in_water_um2_per_um3": {"400 to 700 nm": 9.8, "700 to 1350 nm": 5.8}, "mean_interband_ε2_from_800_to_2500_nm": 21}, "structure": {"cell": {"a": 3.962, "c": 15.692}, "sites": [["Sc", "1a", 0, 0, 0], ["Sc", "2g", 0, 0, 0.2543], ["Pd", "1c", 0.5, 0.5, 0], ["Pd", "1d", 0.5, 0.5, 0.5], ["Pd", "2h", 0.5, 0.5, 0.2539], ["Pd", "4i", 0, 0.5, 0.1269], ["Pd", "4i", 0, 0.5, 0.3816], ["Al", "1b", 0, 0, 0.5]], "relaxed_in": "r²SCAN", "starting_structure": "a calculated one from the Alexandria database"}, "ground_state": {"method": "r²SCAN", "program": "dft", "energy_above_hull_meV_per_atom": 11, "magnetic_order": "none"}, "notes_on_the_results": {"notes": ["The free electrons' plasma energy is 3.98 eV (4.2 across c and 3.4 along c). The plasmon is given for light polarised across c, where the crystal conducts best. That polarisation's ε₁ first rises through zero at 1.10 eV, but with an ε₂ of 14 that is too damped to count as a plasmon. The lowest zero that is sharp, or has little loss, is the plasmon at 9.08 eV.", "Up to 8 eV, the mean ε₂ of the transitions between bands has local peaks of 37 at 2.4 eV and 15 at 4.0 eV. For light polarised across c, the ε₂ of the transitions between bands is already over 1 at 0.3 eV, the lowest energy that is looked at, so no onset is given. A clear window, in which it stays under 1 just above the plasmon, is looked for only where the plasmon lies under 5 eV.", "At 633 nm, depending on the polarisation, it reflects 52% across c and 54% along c, a contrast of 2 points.", "Between 0.5 and 5 eV, a small sphere of it in water absorbs with its most prominent peak at 1.10 eV, where its cross-section for each volume is 8.1 μm² per μm³ and ε is −1.2 + 14i for the polarisation that absorbs most. By 5 eV that cross-section has risen further, to 77. The sphere's plasmon needs ε₁ near −3.5 and a small ε₂.", "From 3.59 eV to 3.71 eV, ε₁ is negative for one polarisation and positive for another. But to count as hyperbolic it has to be larger in size than ε₂ in both, and no such range is 0.05 eV wide. Within that stretch it comes nearest at 3.64 eV, where ε is 0.34 + 12i across c and −1.1 + 11i along c."]}, "run_times": {"this_property": ["r²SCAN single point with independent-particle optics (16 atoms, 256 k-points, 128-point k-mesh for the optics, 278 bands, k·p interpolation between the k-points): 4.1 min on 4 vCPUs (AMD EPYC)."]}}